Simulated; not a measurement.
{"formula": "Nb4SiB", "space_group": "P4/mcc", "property": "Bader charges", "method": {"name": "r²SCAN, with Bader's analysis of the density", "program": "our DFT code", "known_error": "In our tests on over 100 crystals, our DFT code's and VASP's mean charges of an element differed by 0.01 e in the median, and by about 0.3 e at most, in perchlorates, where our DFT code's match a calculation with all the electrons."}, "notes": ["A Bader charge is not an oxidation state: in a salt it's usually smaller, and in an alloy it also counts how the atoms share the space.", "Our own script averages the atoms' charges, and gives any maximum of the density on a bond between two like atoms of a non-metal or metalloid to those atoms.", "Electrons between the atoms, as in an electride, count as an atom's unless the density has a maximum there."], "structure": {"cell": {"a": 5.987, "c": 5.019}, "sites": [["Nb", "8m", 0.1811, 0.3516, 0], ["Si", "2a", 0, 0, 0.25], ["B", "2c", 0.5, 0.5, 0.25]], "relaxed_in": "r²SCAN", "starting_structure": "a calculated one from the Alexandria database"}, "values": {"mean_charges_e": {"Nb": 0.66, "Si": -1.19, "B": -1.47}, "mean_basin_volumes_Å3": {"Nb": 15.4, "Si": 16.7, "B": 11.6}}, "ground_state": {"method": "r²SCAN", "program": "our DFT code", "energy_above_hull_meV_per_atom": 42, "magnetic_order": "none"}, "run_times": {"this_property": ["Our DFT code, r²SCAN single point with Bader charges (12 atoms, 490 k-points): 36 s on 4 vCPUs (AMD EPYC)."]}}